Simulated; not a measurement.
{"formula": "Y4GeO8", "space_group": "Pnma", "property": "point defect", "of": {"defect": "interstitial H"}, "method": {"name": "HSE06 supercell at one k-point, with the atoms held where r²SCAN left them after a search in PBEsol, and corrected for its size", "program": "VASP 6.6.1, with our DFT code for the band gap and the permittivities, and pydefect 0.10.1 for the correction", "known_error": "Hydrogen's levels were 0.09 eV from measured ones on average in eight semiconductors, though in wide gaps it came out deep where a shallow state is also seen."}, "notes": ["Charges from +1 to −1 were calculated, in a supercell of 104 atoms whose images lie 8.9 Å apart. There, at one mean-value k-point, away from Γ, VASP relaxed eleven defect structures with PBEsol, and then, with r²SCAN, the best at each charge that the defect held. A relaxation stops, often at its first step in the second functional, once it is predicted to gain under 4 meV more in the first or 8 meV in the second, and that gain is counted. One that runs out of steps may have up to 50 meV left. The size correction (after Kumagai and Oba) uses a static permittivity of 11.3 to 15.3 by axis.", "Only its likeliest places were calculated, so a lower one may have been missed. Only the nearest neighbours are listed, so longer bonds may be left out.", "The remaining notes are on the crystal's structure and ground state.", "The gap in r²SCAN is typically 20 to 30% too narrow, by our tests."], "caution": "Some of these results are doubtful; see the notes after them.", "values": {"host_band_gap_eV": 5.0, "stable_charges": [1, -1], "transition_levels": [{"charges": "+1/-1", "above_valence_band_eV": 3.13, "below_conduction_band_eV": 1.88}]}, "structure": {"cell": {"a": 18.201, "b": 7.098, "c": 5.438}, "sites": [["Y", "4c", 0.0202, 0.25, 0.0251], ["Y", "4c", 0.2157, 0.25, 0.0289], ["Y", "8d", 0.0975, 0.0067, 0.531], ["Ge", "4c", 0.3205, 0.25, 0.491], ["O", "4c", 0.1215, 0.25, 0.2767], ["O", "4c", 0.1214, 0.25, 0.7764], ["O", "4c", 0.3356, 0.25, 0.8132], ["O", "4c", 0.4016, 0.25, 0.3114], ["O", "8d", 0.0095, 0.5258, 0.2575], ["O", "8d", 0.2261, 0.5557, 0.8645]], "relaxed_in": "r²SCAN", "starting_structure": "a guess, made by putting other elements into another crystal's structure, and relaxing or resizing it with learned potentials"}, "ground_state": {"method": "r²SCAN", "program": "our DFT code", "energy_above_hull_meV_per_atom": 0, "magnetic_order": "none"}, "notes_on_the_results": {"notes": ["VASP then ran HSE06 on four of the defect's structures and on the perfect cell, with the atoms held. Those are the states that were stable in r²SCAN or might become so, and the hybrid hasn't tested any other charge. The valence-band top is the perfect cell's highest level, moved by r²SCAN's step from its k-point to the true top, and the gap of 5.0 eV is HSE06's by our DFT code.", "As the Fermi level rises through the gap, the defect's charge goes from +1 to −1. (+1/−1) lies 3.13 eV above the valence-band top and 1.88 eV below the conduction-band bottom. It takes more than one electron at once (negative U), and there the charge 0 lies 0.86 eV higher.", "Counting from the valence-band top, the study from r²SCAN's energies, in the same gap, has (+1/−1) at 2.99 eV.", "At a charge of +1, it has 1 O at 0.98 Å. At a charge of −1, it has 1 Ge at 1.55 Å and 1 Y at 2.19 Å.", "HSE06 often makes so wide a gap too narrow, by a few tenths of an eV or, in the widest, by over 2 eV, so levels may lie further from one edge or both than is given, and one just inside the true gap may be missed."]}, "run_times": {"this_property": ["Our DFT code, r²SCAN single point (52 atoms, 16 k-points): 28 s on 4 vCPUs (Intel Xeon).", "Our DFT code, HSE06 single point with band energies (52 atoms, 12 k-points, bands at 1 k-point): 2.0 min on 32 vCPUs (AMD EPYC).", "Our DFT code, r²SCAN single point with band energies (52 atoms, 24 k-points, bands at 4 k-points): 14 s on 16 vCPUs (AMD EPYC).", "Our DFT code, r²SCAN DFPT Γ-point phonons, permittivity and Born charges with their ground state (52 atoms, 16 k-points, further k-points of its own for the field's response): 5.3 min on 16 vCPUs (Intel Xeon).", "pydefect, finite-size charge corrections, 20 runs: 2 to 10 s each on 4 vCPUs (AMD EPYC), summing to 73 s.", "Its runs, timed or not, include those on the perfect crystal, and the semilocal search for the defect's structures."]}}